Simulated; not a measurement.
{"material": "amorphous Sc₀.₉Al₀.₁O₁.₅ on Si", "family": "amorphous insulators on silicon, germanium and other cubic channels", "design": {"channel": "Si", "host": "Sc", "guest": "Al", "share": 0.1, "nitrogen": 0}, "what": "one cell of amorphous Sc₀.₉Al₀.₁O₁.₅", "formula": "Al4Sc38O63", "method": "Quenched from the melt with the learned potential PET-MAD, which also gave the vibrations, and relaxed with its cell in r²SCAN (our DFT code). The gap with vibrations is from one snapshot, so its difference from the gap at rest is noisy. A gap is at Γ. It passes over one filled level for every 20 anions, and up to as many empty ones that are spread over fewer than ten atoms. The number of empty levels that are passed over is 1 in r²SCAN, 0 in HSE06, and in dielectric-dependent PBE0 0 at rest and 0 in the snapshot. So those four gaps may not all end on the same level. With no empty level passed over in each, and the same filled ones, the gaps would be 4.16, 5.38, 6.05 and 5.94 eV. Our DFT code is version 0.2.0, and VASP is version 6.6.1, in our patched build r10. PET-MAD gives forces in two ways, as the gradient of its energy and by a quicker direct prediction, which needn't agree with it. This cell was quenched with the gradient, and the glasses in the method's own check against measurements with the direct forces. The optical permittivity is from r²SCAN in VASP.", "check_against_measurements": {"summary": "This method failed its check, against internal photoemission from one group on 12 channels and photoemission from seven groups on silicon. Between channels, a change in the insulator's conduction edge over the channel's valence edge was 0.68 eV off (root mean square), where 0.5 was allowed and predicting no change gives 0.70. A change of insulator was 0.69 eV off for electrons, against 0.64, and 0.87 for holes, against 0.92. Without silica, both were about twice as far off as predicting no change. Against internal photoemission, the conduction edges of insulators other than silica lay 0.5 eV too low on silicon, on average, and 0.5 eV too high on germanium. Barriers for holes were 0.7 eV too high on average, and Al₂O₃'s and HfO₂'s on silicon 0.9 to 2.3 eV too high. Nine of the alloy channels weren't compared, SiGe among them. The channel's gap, which the barrier for electrons subtracts, is unchecked, as are the density, the permittivity and the bonds.", "properties": {}}, "caveats": ["By our own rule, a cell is partly crystallised if its cations' strongest Bragg peak is over half a perfect crystal's. Glassy ones have 0.15 to 0.4 of it, and some lie between.", "The hybrid's gaps of these glasses can miss those of real films by about 2 eV either way. Silica's is 9.9 eV against a measured 8.9 (Afanas'ev and Stesmans, 2000)."], "quench_ps": 14.1, "partly_crystallised": false, "density_g_cm3": 3.7, "optical_permittivity_zz": 4.145, "gap_ev": {"r2scan": 4.318, "hse06": 5.376, "dielectric_dependent_pbe0": 6.052, "dielectric_dependent_pbe0_with_vibrations": 5.937}, "cations": {"Al": {"anions_around": 4.5, "median_bond_angstrom": 1.796}, "Sc": {"anions_around": 6.079, "median_bond_angstrom": 2.119}}, "largest_force_left_ev_angstrom": 0.024, "structure_from_learned_potential": {"lattice_angstrom": [[10.836, 0.0, 0.0], [0.0, 10.836, 0.0], [0.0, 0.0, 10.836]], "sites_fractional": [["O", 0.15, 0.8596, 0.0726], ["Al", 0.98, 0.2144, 0.1446], ["Sc", 0.5732, 0.7812, 0.6683], ["Sc", 0.4404, 0.5037, 0.0964], ["Sc", 0.1595, 0.6326, 0.5435], ["Sc", 0.9968, 0.4194, 0.5315], ["O", 0.1767, 0.1814, 0.9101], ["O", 0.9608, 0.6101, 0.5717], ["O", 0.819, 0.4351, 0.0411], ["O", 0.6622, 0.7252, 0.8514], ["O", 0.5054, 0.0648, 0.4436], ["O", 0.1363, 0.7271, 0.7344], ["Sc", 0.1107, 0.0102, 0.9827], ["Sc", 0.2209, 0.7059, 0.1365], ["O", 0.9371, 0.1084, 0.4611], ["Sc", 0.702, 0.5457, 0.9455], ["Al", 0.0428, 0.8712, 0.7595], ["Sc", 0.5564, 0.0401, 0.8494], ["Al", 0.4076, 0.0408, 0.0716], ["Sc", 0.7876, 0.1983, 0.3927], ["O", 0.5555, 0.5835, 0.3516], ["O", 0.0254, 0.9607, 0.6244], ["O", 0.5974, 0.3652, 0.5919], ["O", 0.9548, 0.9489, 0.8898], ["O", 0.2575, 0.0739, 0.1162], ["Sc", 0.5406, 0.5096, 0.7082], ["Sc", 0.763, 0.308, 0.6866], ["O", 0.8928, 0.6241, 0.9288], ["O", 0.5164, 0.0933, 0.1779], ["Sc", 0.4866, 0.7341, 0.9295], ["O", 0.5053, 0.5305, 0.8994], ["O", 0.6305, 0.3108, 0.3382], ["Sc", 0.6373, 0.9504, 0.1395], ["O", 0.8267, 0.3627, 0.4953], ["O", 0.2834, 0.0005, 0.6118], ["Sc", 0.8573, 0.0355, 0.6104], ["O", 0.7108, 0.9726, 0.9517], ["Sc", 0.2922, 0.1096, 0.7686], ["Sc", 0.2921, 0.5187, 0.8449], ["O", 0.5785, 0.3725, 0.0698], ["O", 0.4677, 0.8894, 0.7793], ["O", 0.3233, 0.6513, 0.9896], ["O", 0.3459, 0.323, 0.2214], ["Sc", 0.2973, 0.8277, 0.7022], ["Sc", 0.4676, 0.218, 0.3126], ["O", 0.7211, 0.893, 0.6033], ["O", 0.8524, 0.2583, 0.2291], ["O", 0.7018, 0.1505, 0.5642], ["O", 0.096, 0.3327, 0.155], ["Sc", 0.394, 0.6725, 0.3821], ["Sc", 0.8223, 0.729, 0.5741], ["O", 0.8076, 0.7753, 0.3881], ["O", 0.7974, 0.8223, 0.1321], ["O", 0.9519, 0.2177, 0.9824], ["Sc", 0.2125, 0.4279, 0.3151], ["Sc", 0.8898, 0.92, 0.2622], ["O", 0.5909, 0.6372, 0.0861], ["Sc", 0.1219, 0.1064, 0.5248], ["Sc", 0.9901, 0.4923, 0.0389], ["O", 0.741, 0.0273, 0.301], ["O", 0.6715, 0.1943, 0.8505], ["O", 0.1014, 0.464, 0.8942], ["Sc", 0.674, 0.6883, 0.2476], ["O", 0.2714, 0.7717, 0.5201], ["O", 0.3054, 0.8218, 0.2814], ["O", 0.1579, 0.4908, 0.664], ["O", 0.0566, 0.6126, 0.1541], ["O", 0.3407, 0.3914, 0.9781], ["O", 0.6683, 0.6196, 0.5969], ["O", 0.4058, 0.2678, 0.484], ["Sc", 0.1672, 0.9473, 0.2418], ["Sc", 0.0481, 0.2852, 0.813], ["Sc", 0.8223, 0.8056, 0.922], ["Sc", 0.2494, 0.2627, 0.0681], ["O", 0.1931, 0.9447, 0.8241], ["O", 0.5765, 0.8412, 0.2728], ["O", 0.9026, 0.7727, 0.7444], ["O", 0.0074, 0.053, 0.1691], ["O", 0.3906, 0.3968, 0.7375], ["O", 0.9304, 0.4055, 0.717], ["O", 0.0377, 0.822, 0.3092], ["O", 0.6785, 0.4267, 0.8058], ["O", 0.3055, 0.5223, 0.4677], ["Sc", 0.9573, 0.6505, 0.3077], ["Sc", 0.2825, 0.364, 0.5821], ["Al", 0.5329, 0.1948, 0.5659], ["Sc", 0.5213, 0.3202, 0.9001], ["O", 0.2197, 0.0523, 0.3817], ["O", 0.4821, 0.9053, 0.024], ["O", 0.4737, 0.1438, 0.7092], ["O", 0.3189, 0.5723, 0.23], ["O", 0.1721, 0.2215, 0.6754], ["O", 0.425, 0.1408, 0.9405], ["Sc", 0.8295, 0.1099, 0.9035], ["Sc", 0.6342, 0.9281, 0.4279], ["O", 0.4177, 0.6675, 0.7308], ["O", 0.792, 0.5376, 0.2883], ["Sc", 0.6678, 0.4694, 0.4497], ["Sc", 0.352, 0.941, 0.4519], ["Sc", 0.9965, 0.5877, 0.7664], ["Sc", 0.7265, 0.3849, 0.1852], ["O", 0.1374, 0.3132, 0.4556], ["O", 0.498, 0.8169, 0.5039], ["O", 0.0742, 0.5389, 0.391], ["O", 0.8967, 0.1662, 0.7392]]}, "structure_after_r2scan": {"lattice_angstrom": [[10.84, -0.146, -0.009], [-0.146, 10.68, -0.121], [-0.009, -0.121, 10.95]], "sites_fractional": [["O", 0.1467, 0.8527, 0.0725], ["Al", 0.9791, 0.2182, 0.143], ["Sc", 0.574, 0.7802, 0.6656], ["Sc", 0.4413, 0.5042, 0.0987], ["Sc", 0.1599, 0.6313, 0.5419], ["Sc", 0.9967, 0.4174, 0.5304], ["O", 0.1715, 0.1813, 0.9121], ["O", 0.9602, 0.6105, 0.5668], ["O", 0.8124, 0.4538, 0.0547], ["O", 0.6634, 0.7255, 0.8521], ["O", 0.507, 0.0624, 0.4444], ["O", 0.1346, 0.7299, 0.7272], ["Sc", 0.1158, 0.0036, 0.9829], ["Sc", 0.2211, 0.7016, 0.1361], ["O", 0.9371, 0.1099, 0.4605], ["Sc", 0.7005, 0.5501, 0.9484], ["Al", 0.0428, 0.8746, 0.7551], ["Sc", 0.5585, 0.0407, 0.8529], ["Al", 0.4103, 0.041, 0.072], ["Sc", 0.7874, 0.1987, 0.3927], ["O", 0.5535, 0.5778, 0.3474], ["O", 0.0238, 0.9617, 0.6221], ["O", 0.5977, 0.3628, 0.5937], ["O", 0.9573, 0.9538, 0.8868], ["O", 0.2599, 0.0699, 0.1143], ["Sc", 0.5418, 0.5075, 0.7099], ["Sc", 0.7628, 0.3086, 0.6887], ["O", 0.8964, 0.6258, 0.9249], ["O", 0.5176, 0.0924, 0.1807], ["Sc", 0.4871, 0.7339, 0.9262], ["O", 0.5051, 0.5294, 0.8991], ["O", 0.6297, 0.3072, 0.3408], ["Sc", 0.6362, 0.9478, 0.1418], ["O", 0.8246, 0.3634, 0.4969], ["O", 0.2857, 0.0023, 0.6125], ["Sc", 0.8575, 0.0386, 0.6096], ["O", 0.7137, 0.9757, 0.9556], ["Sc", 0.2922, 0.115, 0.7682], ["Sc", 0.2942, 0.5175, 0.8466], ["O", 0.5769, 0.3723, 0.0686], ["O", 0.4709, 0.8881, 0.7787], ["O", 0.325, 0.6504, 0.9906], ["O", 0.3486, 0.321, 0.2233], ["Sc", 0.2991, 0.8298, 0.7005], ["Sc", 0.4635, 0.2144, 0.3174], ["O", 0.722, 0.8923, 0.6051], ["O", 0.8518, 0.2587, 0.2283], ["O", 0.7024, 0.148, 0.5639], ["O", 0.1021, 0.3313, 0.1597], ["Sc", 0.3956, 0.67, 0.38], ["Sc", 0.824, 0.7303, 0.572], ["O", 0.8049, 0.7804, 0.3881], ["O", 0.7952, 0.8203, 0.1311], ["O", 0.9458, 0.243, 0.9843], ["Sc", 0.2106, 0.4222, 0.3133], ["Sc", 0.8893, 0.9213, 0.2605], ["O", 0.589, 0.6398, 0.0861], ["Sc", 0.1224, 0.1073, 0.5226], ["Sc", 0.9868, 0.492, 0.0321], ["O", 0.7402, 0.0261, 0.3001], ["O", 0.6755, 0.1954, 0.8515], ["O", 0.1043, 0.4684, 0.8901], ["Sc", 0.6751, 0.6861, 0.2477], ["O", 0.2737, 0.7719, 0.5193], ["O", 0.3027, 0.822, 0.2809], ["O", 0.1551, 0.4895, 0.6593], ["O", 0.0538, 0.6077, 0.1559], ["O", 0.341, 0.39, 0.9784], ["O", 0.6671, 0.6194, 0.5958], ["O", 0.4043, 0.263, 0.4883], ["Sc", 0.1682, 0.9463, 0.2407], ["Sc", 0.0503, 0.288, 0.8117], ["Sc", 0.8242, 0.8088, 0.9211], ["Sc", 0.2518, 0.2604, 0.0697], ["O", 0.1954, 0.945, 0.822], ["O", 0.5739, 0.8366, 0.2741], ["O", 0.9019, 0.7724, 0.7428], ["O", 0.006, 0.0549, 0.1599], ["O", 0.3881, 0.3934, 0.7373], ["O", 0.9305, 0.4071, 0.7155], ["O", 0.0349, 0.8242, 0.3085], ["O", 0.6788, 0.4281, 0.8073], ["O", 0.3061, 0.5213, 0.4662], ["Sc", 0.9578, 0.6461, 0.3089], ["Sc", 0.282, 0.3655, 0.5798], ["Al", 0.5322, 0.193, 0.5688], ["Sc", 0.5197, 0.3201, 0.8989], ["O", 0.2235, 0.053, 0.3819], ["O", 0.4833, 0.9052, 0.0224], ["O", 0.4773, 0.1467, 0.7147], ["O", 0.3165, 0.5697, 0.229], ["O", 0.1711, 0.2221, 0.6764], ["O", 0.4252, 0.1403, 0.9429], ["Sc", 0.8319, 0.1162, 0.9062], ["Sc", 0.6362, 0.9257, 0.4285], ["O", 0.417, 0.6634, 0.7322], ["O", 0.7889, 0.5364, 0.2989], ["Sc", 0.6668, 0.4692, 0.4502], ["Sc", 0.3515, 0.9403, 0.452], ["Sc", 0.9962, 0.5899, 0.7633], ["Sc", 0.7222, 0.3811, 0.1876], ["O", 0.1367, 0.3082, 0.4559], ["O", 0.4989, 0.8138, 0.5039], ["O", 0.0751, 0.535, 0.3898], ["O", 0.8969, 0.1681, 0.7418]]}, "run_times": ["r²SCAN and HSE06 on the channel's crystal in our DFT code (8 atoms): 26 s on 16 vCPUs (Intel Xeon).", "melt and quench of the insulator on the channel with PET-MAD, 10 runs (224 atoms): 594 to 1,615 s each on 16 vCPUs (AMD EPYC, Intel Xeon).", "r²SCAN relaxation of the stack in our DFT code, 10 runs (224 atoms): 100 to 568 s each on 16 vCPUs (AMD EPYC, Intel Xeon).", "melt, quench and vibrations of the glass with PET-MAD, on its energy's gradient, 6 runs (105 atoms): 2,249 to 2,988 s each on 4 vCPUs (Intel Xeon).", "r²SCAN relaxation of the glass in our DFT code, 6 runs (105 atoms): 82 to 464 s each on 16 vCPUs (AMD EPYC, Intel Xeon).", "levels of the glass in our DFT code, once with HSE06 and twice with dielectric-dependent PBE0, 6 runs (105 atoms): 220 to 344 s each on 16 vCPUs (AMD EPYC)."]}